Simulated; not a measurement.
{"formula": "Gd3O4Br", "space_group": "Cmcm", "property": "Bader charges", "method": {"name": "r²SCAN, with Bader's analysis of the density", "program": "our DFT code", "known_error": "In our tests on over 100 crystals, our DFT code's and VASP's mean charges of an element differed by 0.01 e in the median, and by about 0.3 e at most, in perchlorates, where our DFT code's match a calculation with all the electrons."}, "notes": ["A Bader charge is not an oxidation state: in a salt it's usually smaller, and in an alloy it also counts how the atoms share the space.", "Our own script averages the atoms' charges, and gives any maximum of the density on a bond between two like atoms of a non-metal or metalloid to those atoms.", "The remaining notes are on the crystal's structure and ground state.", "The gap in r²SCAN is typically 20 to 30% too narrow, by our tests.", "r²SCAN can choose the wrong magnetic order, or give one to a crystal that really has none."], "structure": {"cell": {"a": 4.108, "b": 11.934, "c": 11.815}, "sites": [["Gd", "4c", 0, 0.3807, 0.25], ["Gd", "8f", 0, 0.3168, 0.6025], ["O", "4c", 0, 0.5652, 0.25], ["O", "4c", 0, 0.8053, 0.25], ["O", "8f", 0, 0.2692, 0.09], ["Br", "4a", 0, 0, 0]], "relaxed_in": "r²SCAN", "starting_structure": "a calculated one, made by putting other elements into a structure from the Materials Project or the Crystallography Open Database and relaxing it with the learned potential PET-OMat"}, "values": {"mean_charges_e": {"Gd": 2.12, "O": -1.39, "Br": -0.8}, "mean_basin_volumes_Å3": {"Gd": 15.7, "O": 15.5, "Br": 35.4}}, "ground_state": {"method": "r²SCAN", "program": "our DFT code", "energy_above_hull_meV_per_atom": 0, "magnetic_order": "antiferromagnetic"}, "run_times": {"this_property": ["Our DFT code, r²SCAN single point with Bader charges (16 atoms, 180 k-points, spin-polarised): 62 s on 16 vCPUs (Intel Xeon)."]}}